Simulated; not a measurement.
{"formula": "KLiSO4", "space_group": "Pna2_1", "property": "refractive index and optical absorption", "method": {"name": "r²SCAN by independent particles, moved to HSE06's gap, without excitons, local fields, phonons or spin–orbit coupling", "program": "dft", "known_error": "In our tests on 54 crystals with direct gaps over 1.2 eV, it missed the refractive index measured below the gap by 3% on average, while Abbe numbers were about a quarter too high, and absorption near the edge was often only half the measured."}, "notes": ["The onsets share the error of HSE06's gap. In our tests on 19 crystals other than halides to which it gave over 6 eV, HSE06 missed the measured gap, mostly an edge of absorption, by 0.65 eV on average, and was usually too narrow.", "The remaining notes are on the crystal's structure and ground state.", "The gap in r²SCAN is typically 20 to 30% too narrow, by our tests."], "caution": "The crystal's structure or ground state is in some doubt; see the notes after the results.", "values": {"refractive_index_at_long_wavelengths": 1.51, "electronic_permittivity": 2.28, "refractive_index_at_589_nm": 1.52, "birefringence_at_long_wavelengths": 0.004, "birefringence_at_589_nm": 0.004, "abbe_number": 86, "onset_of_direct_absorption_at_1_per_μm_eV": 8.5, "onset_above_band_gap_eV": 1.14, "onset_of_direct_absorption_at_10_per_μm_eV": 9.41, "direct_absorption_at_589_nm_per_μm": 0, "efficiency_of_an_ideal_solar_cell_0.5_μm_thick_by_direct_absorption_percent": 0.0}, "measured": ["Measured on LiKSO4 (P63): refractive index 1.4717 (at 589 nm, along c, 298 K).", "Measured on LiKSO4 (hexagonal, P63): refractive index 1.4717 (at 589 nm, along c).", "Measured on LiKSO4 (hexagonal, P63): refractive index 1.4723 (at 589 nm, in the basal plane).", "Measured on KLiSO4 (II, P63): size of the birefringence 0.0006 (at 546.1 nm)."], "structure": {"cell": {"a": 8.421, "b": 8.914, "c": 5.204}, "sites": [["K", "4a", 0.0029, 0.2415, 0], ["Li", "4a", 0.1928, 0.5853, -0.0052], ["S", "4a", 0.2076, 0.4206, 0.4951], ["O", "4a", 0.0327, 0.4176, 0.5082], ["O", "4a", 0.2361, 0.7818, 0.8683], ["O", "4a", 0.2603, 0.5524, 0.3432], ["O", "4a", 0.2729, 0.4315, 0.7592]], "relaxed_in": "r²SCAN", "starting_structure": "a calculated one from the Materials Project"}, "ground_state": {"method": "r²SCAN", "program": "dft", "energy_above_hull_meV_per_atom": 0, "magnetic_order": "none"}, "notes_on_the_results": {"notes": ["Every transition is moved up by 1.13 eV, which makes the least direct gap 7.35 eV, as in HSE06. That is also its band gap.", "The transition across r²SCAN's least direct gap, at Γ, is forbidden or nearly so: its Kane energy 2|p|²/m is under 0.01 eV. The first transition at that point whose mean Kane energy is 1 eV or more lies 1.87 eV higher.", "Direct absorption that is under 1 per μm, but can still matter in a thick piece, begins at the least direct gap of 7.35 eV.", "Some polarisation reaches 1 per μm at 8.39 eV, and at 8.65 eV all of them do, a spread of 0.26 eV. By axis, it is first reached at 8.39 eV along a, 8.63 eV along b and 8.65 eV along c.", "Up to 14 eV, the mean ε₂, smoothed by 0.1 eV, has a peak of 3.0 at 10.9 eV.", "The remaining notes are on the crystal's structure and ground state.", "The crystal's relaxation moved far from the starting structure."]}, "run_times": {"this_property": ["HSE06 single point (28 atoms, 16 k-points): 11 s on 16 vCPUs (Intel Xeon 6975P-C).", "r²SCAN single point with independent-particle optics (28 atoms, 54 k-points, 174 bands, k·p interpolation between the k-points): 1.8 min on 4 vCPUs (AMD EPYC).", "r²SCAN single point with independent-particle optics (28 atoms, 54 k-points, 1 k-point for the optics, 58 empty bands): 39 s on 4 vCPUs (AMD EPYC).", "Together these used 13 vCPU-minutes."]}}